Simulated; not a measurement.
{"conductor": "NiAl (CsCl type)", "boundary": "Σ3 (112)[1-10] symmetric tilt boundary", "disorientation_deg": 60.0, "guest": "Mg in place of Al", "series": ["The resistance that guests add to the Σ3 (112)[1-10] symmetric tilt boundary of NiAl (CsCl type)", "The resistance that Mg adds to conductors' grain boundaries"], "method": "Landauer transmission at zero bias between two semi-infinite perfect crystals, from plane-wave PAW DFT in our DFT code, in r²SCAN, PBEsol and LAK (the meta-GGA of Lebeda, Aschebrock and Kümmel), all on one structure. The junction's potential comes from a slab of 86 atoms, with about 15 Å or more of each crystal, k-points that span 38 Å or more, a Gaussian smearing of 0.1 eV and no search for lower electronic states. Each crystal's potential comes from a bulk run of its own. The plane waves fade out smoothly around 480 eV in r²SCAN, 360 eV in PBEsol and 570 eV in LAK. The conductance per area, G, is averaged over the electrons' energies at 300 K, with the atoms at rest, and is summed over 798 inequivalent k-points in r²SCAN, which the program refined. With G₁ and G₂ the perfect crystals' ballistic conductances, the specific resistance is 1/G − (1/G₁ + 1/G₂)/2, a formula that takes the arriving electrons' directions to be randomised. 1 fΩ m² is 10⁻¹⁵ Ω m². Those sizes and methods are of the cell with 4.98 guests per nm². The clean boundary has the same cutoffs, in its own repeat.", "structure_found_by": "The clean boundary is flat, ordered and at 0 K. 1,011 trials on interatomic potentials, ranked by the learned potential PET-MAD, proposed its forms, at the crystal's own composition. r²SCAN relaxed the best in a periodic bicrystal, whose boundaries are about 13 Å apart, and this is the lowest that ended soundly, or the simplest that ties with it. It was then set between two perfect crystals at r²SCAN's lattice, which were held at the offset of that bicrystal's grains, and r²SCAN relaxed the 20 Å between them again, in a slab with about 7 Å or more of each. At 1.24 guests per nm², a learned potential proposed the guest's sites, r²SCAN relaxed 4 of them, and the lowest sound one was taken. Each denser cell starts from that site in a smaller repeat, with no new search, so it needn't be the lowest form at its coverage, and whether it would form wasn't calculated. Every cell was relaxed as a bicrystal with guests at one of its two boundaries, whose grains could part and slide, and then between perfect crystals as the clean one was. The guests are an ordered array, and not a random one. The dilute guest had no moment over 0.1 μB, so no cell has spin.", "tests": "On 15 ordered grain boundaries in 11 conductors, 25 Å of each crystal in the slab changed the resistance by at most 0.5%. Relaxing a region about 10 Å thicker around each of those boundaries changed its resistance by at most 2%. As a second code, SIESTA with TBtrans repeated 200 of our smaller ordered boundaries in PBEsol, on the same structures and by the same formula. Of those, 95 had a guest, and 183 were drawn at random. It gave no result on 2 more. Our DFT code's whole resistance differed from SIESTA's by a median 1.3%, and by at most 20%. In seven null tests, in which the guest was the host's own atom in a shaken supercell, the resistance came within 1.5% of the clean boundary's, and our margin for a real change is twice that. Without the refined run, what the guests add in the main method moved by a median 0.2% of the clean boundary's resistance, and by at most 3%, in 51 cells of 19 cases. A null test at copper's coherent twin was then 3.6% off, so without that run the margin is 7% at a boundary that reflects under a tenth.", "lab_check": "We found no usable measurement of what a known amount of an impurity adds to a boundary's resistance. On elemental metals' clean boundaries this method missed its lab check, as in earlier studies, since real polycrystals resisted up to several times as much.", "the_dilute_site": {"about": "In r²SCAN, PBEsol and RPBE, on r²SCAN's structures, scaled to each method's lattice, at a fixed length and at 0 K. A negative energy favours the boundary over the guest's lowest such site in the bulk. In 20 tests, twice the area moved such an energy by about 0.04 eV on average (3 to 6% of the mean size), and by 0.2 eV at most. The lab check above isn't of these energies.", "sort": "in place of Al", "distance_from_the_boundary's_plane_A": 1.26, "segregation_energy_eV": {"r²SCAN": -0.11, "PBEsol": -0.1, "RPBE": -0.08}}, "by_coverage": [{"guests_per_nm2": 1.24, "guests'_spacing_along_their_rows_and_between_those_A": [9.5, 8.5], "doubts": ["Some of these results are doubtful; see the notes after them."], "results": {"r²SCAN": {"specific_resistance_fOhm_m2": 0.3, "conductance_per_fOhm_m2": 0.7969, "perfect_crystal's_ballistic_conductance_per_fOhm_m2": 1.05, "percent_of_channels_reflected": 23.9, "program's_estimate_of_the_k_sum's_error_in_the_conductance_percent": 0.5}, "PBEsol": {"specific_resistance_fOhm_m2": 0.29, "conductance_per_fOhm_m2": 0.8056, "perfect_crystal's_ballistic_conductance_per_fOhm_m2": 1.05, "percent_of_channels_reflected": 23.4, "program's_estimate_of_the_k_sum's_error_in_the_conductance_percent": 0.6}, "LAK": {"specific_resistance_fOhm_m2": 0.316, "conductance_per_fOhm_m2": 0.7858, "perfect_crystal's_ballistic_conductance_per_fOhm_m2": 1.05, "percent_of_channels_reflected": 24.8, "program's_estimate_of_the_k_sum's_error_in_the_conductance_percent": 0.6}}, "clean_boundary's_specific_resistance_fOhm_m2": {"r²SCAN": 0.291, "PBEsol": 0.281, "LAK": 0.306}, "added_resistance_fOhm_m2": {"r²SCAN": 0.01, "PBEsol": 0.01, "LAK": 0.01}, "added_as_percent_of_the_clean": {"r²SCAN": 3, "PBEsol": 3, "LAK": 3}, "agreement": "All 3 methods with a value have it raise the resistance, by 3%.", "in_r²SCAN": {"guest's_neighbours_within_1.25_times_its_shortest_bonds_A": {"Ni": [2.51, 2.52, 2.52, 2.53, 2.58, 2.63, 2.63], "Al": [2.62, 2.82, 2.84, 2.84, 2.89, 2.89]}, "widening_over_the_clean_boundary_A": 0.02, "grains'_slide_from_the_start_A": 0.02, "largest_change_in_a_distance_under_3.5_A_from_the_start_A": 0.01, "guest's_Bader_charge_e": "left out, as the program doubted its basins"}, "notes_on_the_results": {"doubts": ["In r²SCAN and PBEsol and LAK this cell or the clean one lacks the second, refined self-consistent run, so their difference is less sure."]}}, {"guests_per_nm2": 2.49, "guests'_spacing_along_their_rows_and_between_those_A": [6.4, 6.3], "doubts": ["Some of these results are doubtful; see the notes after them."], "results": {"r²SCAN": {"specific_resistance_fOhm_m2": 0.317, "conductance_per_fOhm_m2": 0.7858, "perfect_crystal's_ballistic_conductance_per_fOhm_m2": 1.05, "percent_of_channels_reflected": 24.9, "program's_estimate_of_the_k_sum's_error_in_the_conductance_percent": 0.5}, "PBEsol": {"specific_resistance_fOhm_m2": 0.306, "conductance_per_fOhm_m2": 0.7945, "perfect_crystal's_ballistic_conductance_per_fOhm_m2": 1.05, "percent_of_channels_reflected": 24.3, "program's_estimate_of_the_k_sum's_error_in_the_conductance_percent": 0.5}, "LAK": {"specific_resistance_fOhm_m2": 0.334, "conductance_per_fOhm_m2": 0.7749, "perfect_crystal's_ballistic_conductance_per_fOhm_m2": 1.05, "percent_of_channels_reflected": 25.9, "program's_estimate_of_the_k_sum's_error_in_the_conductance_percent": 0.5}}, "clean_boundary's_specific_resistance_fOhm_m2": {"r²SCAN": 0.291, "PBEsol": 0.281, "LAK": 0.306}, "added_resistance_fOhm_m2": {"r²SCAN": 0.027, "PBEsol": 0.026, "LAK": 0.028}, "added_as_percent_of_the_clean": {"r²SCAN": 9, "PBEsol": 9, "LAK": 9}, "agreement": "All 3 methods with a value have it raise the resistance, by 9%.", "in_r²SCAN": {"guest's_neighbours_within_1.25_times_its_shortest_bonds_A": {"Ni": [2.51, 2.51, 2.52, 2.52, 2.57, 2.63, 2.63], "Al": [2.62, 2.83, 2.85, 2.85, 2.88, 2.88]}, "widening_over_the_clean_boundary_A": 0.04, "grains'_slide_from_the_start_A": 0.1, "largest_change_in_a_distance_under_3.5_A_from_the_start_A": 0.12, "guest's_Bader_charge_e": 1.58}, "notes_on_the_results": {"doubts": ["In r²SCAN and PBEsol and LAK this cell or the clean one lacks the second, refined self-consistent run, so their difference is less sure."]}}, {"guests_per_nm2": 4.98, "guests'_spacing_along_their_rows_and_between_those_A": [4.0, 5.0], "doubts": ["Some of these results are doubtful; see the notes after them."], "results": {"r²SCAN": {"specific_resistance_fOhm_m2": 0.372, "conductance_per_fOhm_m2": 0.754, "perfect_crystal's_ballistic_conductance_per_fOhm_m2": 1.05, "percent_of_channels_reflected": 28.0, "program's_estimate_of_the_k_sum's_error_in_the_conductance_percent": 0.5}, "PBEsol": {"specific_resistance_fOhm_m2": 0.359, "conductance_per_fOhm_m2": 0.763, "perfect_crystal's_ballistic_conductance_per_fOhm_m2": 1.05, "percent_of_channels_reflected": 27.4, "program's_estimate_of_the_k_sum's_error_in_the_conductance_percent": 0.5}, "LAK": {"specific_resistance_fOhm_m2": 0.393, "conductance_per_fOhm_m2": 0.7418, "perfect_crystal's_ballistic_conductance_per_fOhm_m2": 1.05, "percent_of_channels_reflected": 29.1, "program's_estimate_of_the_k_sum's_error_in_the_conductance_percent": 0.5}}, "clean_boundary's_specific_resistance_fOhm_m2": {"r²SCAN": 0.291, "PBEsol": 0.281, "LAK": 0.306}, "added_resistance_fOhm_m2": {"r²SCAN": 0.081, "PBEsol": 0.078, "LAK": 0.087}, "added_as_percent_of_the_clean": {"r²SCAN": 28, "PBEsol": 28, "LAK": 28}, "agreement": "All 3 methods with a value have it raise the resistance, by 28%.", "in_r²SCAN": {"guest's_neighbours_within_1.25_times_its_shortest_bonds_A": {"Ni": [2.46, 2.5, 2.51, 2.51, 2.52, 2.65, 2.65], "Al": [2.64, 2.83, 2.83, 2.84, 2.84, 2.86]}, "widening_over_the_clean_boundary_A": 0.08, "grains'_slide_from_the_start_A": 0.23, "largest_change_in_a_distance_under_3.5_A_from_the_start_A": 0.14, "guest's_Bader_charge_e": 1.59}, "notes_on_the_results": {"doubts": ["In r²SCAN and PBEsol and LAK this cell or the clean one lacks the second, refined self-consistent run, so their difference is less sure."]}}], "the_boundary": {"about": "In r²SCAN, for the clean boundary in the periodic bicrystal. A bond joins unlike atoms within 3.1 Å. An atom is disturbed if its neighbours lie, as a root mean square, over a tenth of the shortest bond from their places in either grain.", "lattice_constants_A": [2.864, 2.864, 2.864], "energy_J_m2": 0.427, "excess_volume_A3_per_A2": 0.12, "repeat's_area_A2": 20.1, "the_boundary's_plane_is": "a mirror", "disturbed_atoms_per_nm2": 29.9, "net_bonds_missing_per_nm2": 10.0, "shortest_distances_A": {"bicrystal": {"Al–Al": 2.61, "Al–Ni": 2.43, "Ni–Ni": 2.52}, "bulk": {"Al–Al": 2.86, "Al–Ni": 2.48, "Ni–Ni": 2.86}}}, "structure_at_4.98_guests_per_nm2": {"guest's_place_among_the_atoms_between_counted_from_0": 14, "repeat_in_the_plane_A": [[4.05, 0.0, 0.0], [0.0, 4.9602, 0.0]], "lower_crystal": {"fills_the_heights_below_A": 2.98, "vectors_A": [[4.05, 0.0, 0.0], [0.0, 4.9602, 0.0], [-2.025, 1.6534, 1.1691]], "atoms_A": [["Ni", 1.013, 3.312, 3.565], ["Al", 1.013, 4.138, 5.903]]}, "atoms_between_A": [["Al", 1.013, 0.831, 3.567], ["Ni", 1.013, 3.311, 3.568], ["Al", 3.038, 2.485, 4.74], ["Ni", 3.038, 0.005, 4.731], ["Al", 1.013, 4.132, 5.907], ["Ni", 1.013, 1.655, 5.903], ["Al", 3.038, 0.819, 7.068], ["Ni", 3.038, 3.297, 7.091], ["Ni", 1.013, 0.0, 8.244], ["Al", 1.013, 2.48, 8.252], ["Ni", 3.038, 1.643, 9.374], ["Al", 3.038, 4.152, 9.429], ["Ni", 1.013, 3.354, 10.556], ["Al", 1.013, 0.831, 10.626], ["Mg", 3.038, 2.483, 11.75], ["Ni", 3.038, 0.023, 11.761], ["Al", 1.013, 3.999, 13.01], ["Ni", 1.013, 1.468, 13.121], ["Ni", 3.038, 4.738, 14.277], ["Al", 3.038, 2.224, 14.374], ["Ni", 1.013, 3.107, 15.383], ["Al", 1.013, 0.602, 15.442], ["Al", 3.038, 3.902, 16.604], ["Ni", 3.038, 1.402, 16.647], ["Al", 1.013, 2.246, 17.771], ["Ni", 1.013, 4.714, 17.78], ["Ni", 3.038, 3.068, 18.937], ["Al", 3.038, 0.588, 18.961], ["Al", 1.013, 3.903, 20.121], ["Ni", 1.013, 1.428, 20.129], ["Al", 3.038, 2.256, 21.287], ["Ni", 3.038, 4.736, 21.297], ["Al", 1.013, 0.601, 22.461], ["Ni", 1.013, 3.081, 22.462]], "upper_crystal": {"fills_the_heights_above_A": 23.046, "vectors_A": [[-4.05, 0.0, 0.0], [0.0, -4.9602, 0.0], [2.025, -1.6534, 1.1691]], "atoms_A": [["Ni", 1.013, 4.735, 17.785], ["Al", 1.013, 3.908, 20.124]]}}, "run_times": ["r²SCAN relaxation between two leads, in our DFT code (58 atoms): 12 s on one H200.", "r²SCAN relaxation of a bicrystal and its third vector, in our DFT code, 2 runs (88 to 176 atoms): 42 to 104 s each on 32 vCPUs (AMD EPYC).", "r²SCAN relaxation of a bicrystal and its third vector, in our DFT code, 2 runs (88 to 176 atoms): 11 s each on one H200.", "r²SCAN relaxation between two leads, in our DFT code, 3 runs (58 to 232 atoms): 38 to 287 s each on 32 vCPUs (AMD EPYC, Intel Xeon).", "r²SCAN transmission in our DFT code, 2 runs (86 to 344 atoms): 40 to 470 s each on one H100.", "PBEsol transmission in our DFT code (344 atoms): 345 s on one H100.", "LAK transmission in our DFT code (344 atoms): 660 s on one H100.", "PBEsol transmission in our DFT code, 3 runs (86 to 172 atoms): 420 to 1,352 s each on 32 vCPUs (AMD EPYC, Intel Xeon).", "LAK transmission in our DFT code, 3 runs (86 to 172 atoms): 248 to 3,753 s each on 32 vCPUs (AMD EPYC, Intel Xeon).", "r²SCAN transmission in our DFT code, 2 runs (86 to 172 atoms): 301 to 3,261 s each on 32 vCPUs (AMD EPYC, AMD EPYC 9755).", "r²SCAN relaxation of a bicrystal and its third vector, in our DFT code, 2 runs (44 atoms): 21 to 50 s each on 16 vCPUs (AMD EPYC)."]}